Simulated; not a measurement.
{"formula": "Ba3CaI8", "space_group": "Cm", "property": "orbital make-up of the electronic states", "method": {"name": "r²SCAN+rVV10, with Löwdin's projections of the states", "program": "our DFT code", "known_error": "In our tests on 61 crystals, our DFT code and VASP agreed within 0.05 eV on a centre and 1 point on a share nine times in ten, but another choice of orbitals often changes a share by 10 to 60% of itself, and typically moves a centre by 0.1 eV, or by 0.3 for an early metal's d and 0.7 for a metal's p."}, "notes": ["Our DFT code projects the states on free atoms' orbitals, made orthogonal by Löwdin's method, and our own script averages over energy, so counts and shares are approximate.", "A shell's centre is the mean energy of the middle 80% of its filled states, over all its element's atoms, and its marks are the means around their 10% and 90% points. Its count includes its share of the bonds, so a formally empty shell has one too.", "Energies are from the valence-band top, and states are counted down to −17 eV. A shell may have gaps between its marks, so its centre is a mean and needn't be a level. Weight in a distant band can pull a mark far out, and the centre too.", "The shares of the highest filled and the lowest empty state are means over any states that are degenerate with them. Those within 0.3 eV can differ, since a flatter band nearby can outweigh that state.", "The rest of the states lies in shells that aren't named, such as most elements' outer s, or in no orbital, as between the atoms. Most metals' empty p shells aren't projected on, so their neighbours' counts and shares take in part of that weight.", "The empty d shells of Ba and Ca are projected on for the shares, and not for the counts.", "The d shells of Ba and Ca are wide enough to take in part of the neighbours' states, so their weight in the filled states can be too high.", "These states are calculated without spin–orbit coupling, which would split Ba 5p and I 5p.", "The remaining notes are on the crystal's structure and ground state.", "The gap of a halide in r²SCAN+rVV10 is typically 25 to 35% too narrow, by our tests.", "With spin–orbit coupling a gap in r²SCAN+rVV10 is usually too narrow, so it needn't be nearer the real one than the gap without."], "caution": "The crystal's structure or ground state is in some doubt; see the notes after the results.", "structure": {"cell": {"a": 12.6, "b": 10.478, "c": 9.729, "beta": 121.61}, "sites": [["Ba", "2a", 0, 0, 0], ["Ba", "4b", 0.0386, 0.2596, 0.4985], ["Ca", "2a", 0.4459, 0, 0.8854], ["I", "2a", 0.1682, 0, 0.7918], ["I", "2a", 0.3216, 0, 0.3118], ["I", "2a", 0.6545, 0, 0.7981], ["I", "2a", 0.8988, 0, 0.2735], ["I", "4b", 0.067, 0.3049, 0.165], ["I", "4b", 0.3615, 0.2647, 0.6774]], "relaxed_in": "r²SCAN+rVV10", "starting_structure": "a calculated one from the Alexandria database"}, "values": {"filled_shells": {"Ba 5p": {"electrons_per_atom": 6.0, "centre_eV": -12.22, "lower_mark_eV": -12.5, "upper_mark_eV": -11.2}, "I 5p": {"electrons_per_atom": 5.7, "centre_eV": -1.19, "lower_mark_eV": -2.2, "upper_mark_eV": -0.3}}, "shares_within_0.3_eV_of_the_valence_band_top_percent": {"I 5p": 95, "Ba 5d": 3, "Ca 3d": 1, "the rest": 1}, "shares_within_0.3_eV_of_the_conduction_band_bottom_percent": {"Ba 5d": 71, "Ca 3d": 10, "I 5p": 4, "the rest": 15}, "shares_of_the_highest_filled_state_percent": {"I 5p": 98, "Ca 3d": 1, "Ba 5d": 1, "the rest": 1}, "shares_of_the_lowest_empty_state_percent": {"Ba 5d": 71, "Ca 3d": 12, "I 5p": 3, "the rest": 14}}, "ground_state": {"method": "r²SCAN+rVV10", "program": "our DFT code", "energy_above_hull_meV_per_atom": 51, "magnetic_order": "none"}, "notes_on_the_results": {"notes": ["The highest energy at which Ba 5p holds most of the states is −12.08 eV, and the next band begins 0.35 eV above that.", "The remaining notes are on the crystal's structure and ground state.", "Learned potentials relaxed some other structures of this formula and put them higher, and DFT didn't calculate them, so one may still be lower."]}, "run_times": {"this_property": ["Our DFT code, r²SCAN+rVV10 single point with density of states, 2 runs (12 atoms, 48 k-points, 448-point k-mesh for the density of states): 3.0 to 3.2 min each on 16 vCPUs (Intel Xeon).", "Of these, the runs added for the analysis of the shells (methods run: r²SCAN+rVV10) used 49 vCPU-minutes.", "Of these, the runs added for the analysis of the band edges (methods run: r²SCAN+rVV10) used 51 vCPU-minutes.", "A calculation may also rest on runs that weren't added for it."]}}